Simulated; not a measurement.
{"property": "formation energy and charge levels of a defect in a 2D semiconductor or insulator", "host": "monolayer ZrS₂ (1T)", "formula": "ZrS2", "defect": "the atoms of NH₃ on a site of S", "symbol": "NH₃_S", "series": ["Groups on a site of S, in monolayer ZrS₂, with what is put in changing", "Monolayers with NH₃ on the site of an anion, with the host changing"], "method": "Plane-wave PAW DFT in our DFT code, on a free-standing monolayer that repeats only in its plane, with no symmetry and no vibrations. r²SCAN+rVV10 made 76 rough relaxations in a cell of 36 sites at one k-point, from different sites, remade bonds, random moves and net spins, and from the lowest neutral shapes among 120 relaxations in a learned potential. The search had no starts from the learned potential PET-MAD. In 3,051 other cases its starts gave a neutral form over 0.1 eV (4% of a typical gap) below the other first starts' in 1.0%, and such a form of another defect in 2.4%. That test covered only neutral states. r²SCAN+rVV10 relaxed the lowest few at each charge in the main cell of 108 sites at Γ, and HSE06, which has no dispersion here, relaxed the lowest few of those, and each charge's shape at the next. r²SCAN+rVV10 also tried HSE06's lowest. rev-vdW-DF2 relaxed only r²SCAN+rVV10's lowest, or failing that HSE06's. Each of these three functionals has its own lattice, which is held. Forces were brought under 0.025 eV/Å. The charges from −2 to +2 were tried. The screened hybrid is a single point on HSE06's structure. It is r²SCAN with a share of exact exchange that follows the sheet's calculated screening, from 9% at short range to 100% at long range. Spin–orbit coupling is only in the values that name it, which are single points with any moment along the normal. Each listed charge's lowest state in the main cell was tested by our DFT code's search for lower electronic states. A charged cell is corrected to a lone defect by our own form of the dielectric-slab correction (after Komsa and others, Phys. Rev. X 4, 031044), with r²SCAN+rVV10's static polarisabilities and the far atoms' potentials.", "lab_check_and_known_error": "This kind missed its lab check for levels, sites and ionisation energies, and passed it for the type of doping. The levels were measured by tunnelling in Mo and W dichalcogenides on substrates, while these sheets are free, and are themselves uncertain by 0.1 to 0.35 eV. With spin–orbit shifts added, HSE06's one-electron levels missed 21 measured depths by 0.30 eV on average (14% of the gap, against a mark of 10%), mostly by being shallower, and ordered 87% of clearly different pairs rightly. Its charge transition levels missed 12 by 0.29 eV (15%), the screened hybrid's by 0.27 (14%), and both ordered only 55% rightly. HSE06 had the measured type of doping in 24 of 26 cases, and the site, shape or spin in 10 of 14, some of them measured on thicker crystals, and two hosts' ionisation energies missed by 3% on average. Before doubtful measurements were set aside those were 25 of 29, 10 of 15 and, for three hosts, 6%. No formation energy was checked against a measurement. In r²SCAN+rVV10, and mostly in Mo and W dichalcogenides, a cell about twice as large moved formation energies and levels by 0.02 eV on average (under 1% of the mean energy or gap), though a shallow carrier's can move by 0.2. In that functional VASP repeated 49 formation energies to 0.02 eV on average (0.7% of their mean size), and 99 levels to under 0.01 eV (0.3% of the gap). In 59 cases from across this kind, a search with three times the starts found an HSE06 state that was over 0.1 eV lower (4% of a typical gap) at 10 of 195 charges, by up to 0.85 eV, though at none in a Mo or W dichalcogenide.", "definitions": "A defect counts as named while its guests stay near their sites and no other atom leaves its own by most of a bond. Other defects of the same atoms, such as swaps, weren't searched in full. Charge transition levels are thermodynamic, between the lowest shapes and spins found at each charge, and include the weakly screened energy of charging a sheet in vacuum. Of the band gaps, only the screened hybrid's and G₀W₀'s have that energy too, so a level just beyond another method's edge (a negative depth) can be inside a free sheet's gap. The screened hybrid's depths can be a few tenths of an eV too large, as its gap is mostly wider than G₀W₀'s and lacks spin–orbit coupling. A substrate or a dielectric would narrow the gap, and make donors and acceptors shallower. A carrier spreads over the cell if its mean weight on the outer half of the atoms is over 60% of that on all. A charge that is only such a carrier isn't counted, and a method that doesn't hold a charge has no value for its levels. A defect that is positive at mid-gap acts as a donor, and one that is negative as an acceptor, while a neutral one may still be a deep trap. There two charges are given where a level lies within 0.1 eV, and a neutral defect's spread carrier counts as given up. The screening length is 2π times the in-plane polarisability. One-electron levels are Kohn–Sham eigenvalues above that method's valence band, aligned by the far atoms with no charge correction. They're among the ten bands on either side of the last filled one, less those that spread over the cell. Without spin or spin–orbit coupling each holds two electrons. HSE06's solid reservoirs have r²SCAN+rVV10's cells, which are scaled to its own minimum unless they hold layers, chains or molecules. In a limit that is rich in one of the host's elements, the monolayer sets the other's, and no further compound is considered. A method in which the monolayer is unstable against its elements has no such limits. Heights count from the bent sheet, and nearest atoms are in Å from the defect's middle, with z along the normal. Moments are Hirshfeld's. A small v is a vacancy.", "notes": ["In HSE06 and r²SCAN+rVV10 neutral NH₃_S is metastable, since the same atoms are lower as another defect, which is described at the end. No barrier between them was calculated, and no other neutral value is of that form.", "NH₃_S(+2) is counted, in r²SCAN+rVV10 and the runs that start from it, with another shape. There: One N lies 0.51 Å outwards and 0.58 Å sideways from a site of S, with 3 H at 1.02 Å and 1 Zr at 2.50 Å. From it, that site's other neighbours are 2 Zr at 3.57 and 3.67 Å. One H lies 1.24 Å outwards and 1.19 Å sideways from a site of S, with 1 N at 1.02 Å. One H lies 0.80 Å outwards and 1.10 Å sideways from a site of S, with 1 N at 1.02 Å. One H lies 0.61 Å outwards and 0.53 Å sideways from a site of S, with 1 N at 1.02 Å. The sheet bends by 0.3 Å across the cell.", "NH₃_S(+2) ended with another shape in rev-vdW-DF2 than it started with.", "NH₃_S(+1) is counted, in r²SCAN+rVV10 and the runs that start from it, with another shape. There: One N lies 0.42 Å outwards and 0.47 Å sideways from a site of S, with 3 H at 1.02 Å and 1 Zr at 2.55 Å. From it, that site's other neighbours are 2 Zr at 3.46 and 3.51 Å. One H lies 1.06 Å outwards and 1.08 Å sideways from a site of S, with 1 N at 1.02 Å. One H lies 0.46 Å outwards and 0.56 Å sideways from a site of S, with 1 N at 1.02 Å. One H lies 0.85 Å outwards and 1.10 Å sideways from a site of S, with 1 N at 1.02 Å. The sheet bends by 0.2 Å across the cell.", "NH₃_S(+1) ended with another shape in rev-vdW-DF2 than it started with.", "At the charge -1, r²SCAN+rVV10 didn't hold a further electron at the defect.", "At the charge -2, r²SCAN+rVV10 didn't hold a further electron at the defect."], "host_values": {"lattice_constants_Å": {"HSE06": [3.678], "r²SCAN+rVV10": [3.678], "rev-vdW-DF2": [3.664]}, "bonds_in_HSE06_Å": {"Zr–S": [2.56]}, "band_gap_eV": {"HSE06": 2.05, "screened hybrid": 2.86, "r²SCAN+rVV10": 1.54, "rev-vdW-DF2": 1.14, "r²SCAN+rVV10 with spin–orbit coupling": 1.49, "G₀W₀ from r²SCAN, on HSE06's structure": 2.77}, "valence_band_from_the_vacuum_eV": {"HSE06": -7.11, "screened hybrid": -7.51, "r²SCAN+rVV10": -6.8, "rev-vdW-DF2": -6.59, "r²SCAN+rVV10 with spin–orbit coupling": -6.76}, "static_screening_length_in_r²SCAN+rVV10_Å": 122.3, "carriers_trapped_by_the_perfect_sheet": {"about": "In the same cells and methods, the sheet with no defect was searched for a pair of holes or of electrons that traps itself, from joined atoms and broken bonds, and in HSE06 for a single carrier, from a few distortions. A positive depth means that they are lower trapped than in the band, and a negative one that the state is metastable. No barrier to trapping was calculated, and none of this was checked against a measurement.", "states": [{"carriers": "two holes", "structure_in_HSE06": "Of the host's atoms, these have drawn together: S–S from 3.68 to 2.08 Å. Of the host's atoms, these have drawn apart: S–Zr from 2.56 to 3.67 Å (×2). The sheet bends by 0.3 Å across the cell.", "transition": "(+2/0)", "above_the_valence_band_eV": {"HSE06": -0.04, "screened hybrid": 0.24, "r²SCAN+rVV10": -0.44}}]}, "formation_energy_eV_per_formula_unit": {"HSE06": -5.29, "r²SCAN+rVV10": -5.19, "rev-vdW-DF2": -4.7}}, "formation_energy_when_neutral_eV": {"caution": "Some of these results are doubtful; see the notes after them.", "from N₂ gas, H₂ gas and α-S": {"HSE06": 0.84, "r²SCAN+rVV10": 0.72, "rev-vdW-DF2": 0.71}, "on the two limits": "They are lower bounds, since a guest's own compounds with the host's elements may form first, which can raise them by several eV.", "Zr-rich, with N from N₂ gas and H from H₂ gas": {"HSE06": -1.8, "r²SCAN+rVV10": -1.88, "rev-vdW-DF2": -1.64}, "S-rich, with N from N₂ gas and H from H₂ gas": {"HSE06": 0.84, "r²SCAN+rVV10": 0.72, "rev-vdW-DF2": 0.71}, "notes_on_the_results": {"caution": ["At the charge 0 the same atoms were 0.6 eV lower as another defect, in HSE06, which isn't counted."]}}, "charge_with_the_Fermi_level_at_mid_gap": {"HSE06": "+2", "screened hybrid": "+2", "r²SCAN+rVV10": "+2", "rev-vdW-DF2": "+2 or +1"}, "charges_stable_within_the_gap": {"HSE06": [2, 0], "screened hybrid": [2, 0]}, "charge_transition_levels": [{"transition": "(+2/+1)", "caution": "Some of these results are doubtful; see the notes after them.", "from_the_vacuum_eV": {"HSE06": -5.6, "screened hybrid": -5.6, "r²SCAN+rVV10": -5.78, "rev-vdW-DF2": -5.96, "r²SCAN+rVV10 with spin–orbit coupling": -5.77}, "above_the_valence_band_eV": {"HSE06": 1.51, "screened hybrid": 1.9, "r²SCAN+rVV10": 1.02, "rev-vdW-DF2": 0.63, "r²SCAN+rVV10 with spin–orbit coupling": 0.98}, "below_the_conduction_band_eV": {"HSE06": 0.54, "screened hybrid": 0.95, "r²SCAN+rVV10": 0.51, "rev-vdW-DF2": 0.5, "r²SCAN+rVV10 with spin–orbit coupling": 0.51}, "notes_on_the_results": {"caution": ["A carrier spreads over the cell, so this is a shallow, band-like level whose depth is mostly set by the cell's size, above all in the screened hybrid. In r²SCAN+rVV10 it moves by +0.07 eV from Γ to the zone's boundary. At the charge +2, r²SCAN+rVV10 has another shape or spin than HSE06, and rev-vdW-DF2 starts from that. At the charge +1, r²SCAN+rVV10 has another shape or spin than HSE06, and rev-vdW-DF2 starts from that. In HSE06 the charge +1 is never the lowest (negative U)."]}}, {"transition": "(+1/0)", "caution": "Some of these results are doubtful; see the notes after them.", "from_the_vacuum_eV": {"HSE06": -5.74, "screened hybrid": -5.92, "r²SCAN+rVV10": -5.71, "rev-vdW-DF2": -5.69, "r²SCAN+rVV10 with spin–orbit coupling": -5.71}, "above_the_valence_band_eV": {"HSE06": 1.37, "screened hybrid": 1.59, "r²SCAN+rVV10": 1.09, "rev-vdW-DF2": 0.91, "r²SCAN+rVV10 with spin–orbit coupling": 1.05}, "below_the_conduction_band_eV": {"HSE06": 0.68, "screened hybrid": 1.27, "r²SCAN+rVV10": 0.45, "rev-vdW-DF2": 0.23, "r²SCAN+rVV10 with spin–orbit coupling": 0.45}, "notes_on_the_results": {"caution": ["A carrier spreads over the cell at one of the two charges, so this value depends on the cell's size. In r²SCAN+rVV10 it moves by -0.10 eV from Γ to the zone's boundary. In HSE06 at the charge 0 the group has parted, so this level includes breaking its bond. At the charge +1, r²SCAN+rVV10 has another shape or spin than HSE06, and rev-vdW-DF2 starts from that. At the charge 0 the same atoms were 0.6 eV lower as another defect, in HSE06, which isn't counted. In HSE06 the charge +1 is never the lowest (negative U)."]}}, {"transition": "(+2/0)", "caution": "Some of these results are doubtful; see the notes after them.", "from_the_vacuum_eV": {"HSE06": -5.67, "screened hybrid": -5.76, "r²SCAN+rVV10": -5.74, "rev-vdW-DF2": -5.82, "r²SCAN+rVV10 with spin–orbit coupling": -5.74}, "above_the_valence_band_eV": {"HSE06": 1.44, "screened hybrid": 1.75, "r²SCAN+rVV10": 1.06, "rev-vdW-DF2": 0.77, "r²SCAN+rVV10 with spin–orbit coupling": 1.02}, "below_the_conduction_band_eV": {"HSE06": 0.61, "screened hybrid": 1.11, "r²SCAN+rVV10": 0.48, "rev-vdW-DF2": 0.37, "r²SCAN+rVV10 with spin–orbit coupling": 0.48}, "notes_on_the_results": {"caution": ["In HSE06 at the charge 0 the group has parted, so this level includes breaking its bond. At the charge +2, r²SCAN+rVV10 has another shape or spin than HSE06, and rev-vdW-DF2 starts from that. At the charge 0 the same atoms were 0.6 eV lower as another defect, in HSE06, which isn't counted."]}}], "agreement_of_the_methods": "HSE06, r²SCAN+rVV10 and rev-vdW-DF2 agree on the sign of the formation energy from the elements, and span 0.13 eV, or 15% of the largest. HSE06, screened hybrid, r²SCAN+rVV10 and rev-vdW-DF2 agree on its charge at mid-gap, though a level lies close to there. From the vacuum, the 4 functionals' (+2/+1) levels span 0.36 eV, or 18% of HSE06's gap. From the vacuum, the 4 functionals' (+1/0) levels span 0.23 eV, or 11% of HSE06's gap. From the vacuum, the 4 functionals' (+2/0) levels span 0.15 eV, or 7% of HSE06's gap.", "states": [{"charge": 2, "method": "HSE06", "net_spin_μB": 0, "structure": "One N lies 0.65 Å outwards and 0.74 Å sideways from a site of S, with 3 H at 1.02 Å and 1 Zr at 2.46 Å. From it, that site's other neighbours are 2 Zr at 3.81 Å. One H lies 1.39 Å beyond the sheet's outer plane of atoms, leaning from its nearest atom, with 1 N at 1.02 Å. One H lies 0.83 Å outwards and 0.80 Å sideways from a site of S, with 1 N at 1.02 Å. One H lies 0.84 Å outwards and 0.87 Å sideways from a site of S, with 1 N at 1.02 Å. The sheet bends by 0.3 Å across the cell.", "Bader_charges_e": ["N -1.19", "H +0.43", "H +0.41", "H +0.41"], "one_electron_levels_in_the_gap_eV": {"HSE06": [], "r²SCAN+rVV10 with spin–orbit coupling": []}, "charge_correction_eV": 1.9, "nearest_atoms": ["N 0.00 -0.12 1.98", "H 0.03 -0.79 2.75", "H 0.80 0.49 2.13", "H -0.84 0.43 2.14", "Zr 0.01 -1.66 0.06", "S -3.56 0.72 1.23", "S 1.91 -2.58 1.45", "S 3.58 0.72 1.23", "S -1.89 -2.58 1.45", "Zr -2.11 1.83 -0.52", "Zr 2.13 1.83 -0.52", "S 1.83 3.66 1.15", "S 1.74 -0.49 -1.41", "S -1.72 -0.49 -1.41", "S -1.81 3.66 1.15", "S 0.01 2.66 -1.64"]}, {"charge": 1, "method": "HSE06", "net_spin_μB": 1, "structure": "One N lies 0.61 Å outwards and 0.71 Å sideways from a site of S, with 3 H at 1.02 Å and 1 Zr at 2.47 Å. From it, that site's other neighbours are 2 Zr at 3.75 and 3.78 Å. One H lies 1.34 Å outwards and 1.38 Å sideways from a site of S, with 1 N at 1.02 Å. One H lies 0.78 Å outwards and 0.76 Å sideways from a site of S, with 1 N at 1.02 Å. One H lies 0.80 Å outwards and 0.90 Å sideways from a site of S, with 1 N at 1.02 Å. The sheet bends by 0.2 Å across the cell.", "Bader_charges_e": ["N -1.19", "H +0.43", "H +0.40", "H +0.41"], "electrons_spread_over_the_cell": 1, "one_electron_levels_in_the_gap_eV": {"HSE06": [], "r²SCAN+rVV10 with spin–orbit coupling": []}, "charge_correction_eV": 0.54, "nearest_atoms": ["N 0.00 -0.12 1.93", "H 0.07 -0.79 2.69", "H 0.78 0.52 2.07", "H -0.86 0.40 2.10", "Zr 0.03 -1.69 0.02", "S -3.56 0.69 1.24", "S 1.91 -2.60 1.44", "S -1.86 -2.60 1.44", "S 3.61 0.69 1.24", "Zr -2.10 1.81 -0.50", "Zr 2.16 1.81 -0.50", "S 1.85 3.64 1.17", "S -1.80 3.64 1.17", "S 1.77 -0.51 -1.42", "S -1.72 -0.51 -1.42", "S 0.03 2.64 -1.62"]}, {"charge": 0, "method": "HSE06", "net_spin_μB": 0, "structure": "One N lies 0.36 Å outwards and 0.91 Å sideways from a site of S, with 2 H at 1.02 Å and 2 Zr at 2.27 Å. From it, that site's other neighbours are 1 Zr at 3.99 Å. One H lies 0.86 Å outwards from a site of S, with 1 N at 1.02 Å. One H lies 1.30 Å inwards and 0.31 Å sideways from a site of S, with 3 Zr at 2.07 and 2.09 (×2) Å. One H lies 1.06 Å beyond the sheet's outer plane of atoms, leaning from its nearest atom, with 1 N at 1.01 Å. Of the host's atoms, these have drawn together: Zr–Zr from 3.68 to 3.30 Å. The sheet bends by 0.2 Å across the cell.", "Bader_charges_e": ["N -1.35", "H +0.38", "H -0.55", "H +0.40"], "one_electron_levels_in_the_gap_eV": {"HSE06": [], "r²SCAN+rVV10 with spin–orbit coupling": []}, "nearest_atoms": ["N 0.31 -0.18 1.78", "H -0.48 0.28 2.24", "H -0.75 0.43 0.07", "H 0.92 -0.53 2.51", "Zr -2.44 1.41 -0.64", "Zr -0.47 -1.63 0.23", "Zr 1.18 1.22 0.23", "S -2.29 -0.93 -1.58", "S -0.34 2.44 -1.58", "S 3.26 0.25 1.49", "S 1.41 -2.95 1.49", "S 1.34 -0.78 -1.34", "S -2.36 3.27 1.14", "S -4.01 0.40 1.14", "S 1.24 3.45 1.48", "S -2.37 -2.80 1.48", "Zr 3.21 -1.86 0.04"], "next_states_found": [{"higher_by_eV": {"HSE06": 0.45}, "net_spin_μB": 2, "structure": "One N lies 0.57 Å outwards and 0.68 Å sideways from a site of S, with 3 H at 1.02 Å and 1 Zr at 2.48 Å. From it, that site's other neighbours are 2 Zr at 3.69 and 3.74 Å. One H lies 1.30 Å outwards and 1.36 Å sideways from a site of S, with 1 N at 1.02 Å. One H lies 0.77 Å outwards and 0.95 Å sideways from a site of S, with 1 N at 1.02 Å. One H lies 0.73 Å outwards and 0.70 Å sideways from a site of S, with 1 N at 1.02 Å. The sheet bends by 0.2 Å across the cell."}]}], "lowest_neutral_shapes_of_the_search": [{"method": "r²SCAN+rVV10, roughly, in the small cell", "above_the_lowest_eV": 0.0, "net_spin_μB": 0, "structure": "One N lies 0.35 Å outwards and 0.92 Å sideways from a site of S, with 2 H at 1.02 Å and 2 Zr at 2.28 Å. From it, that site's other neighbours are 1 Zr at 3.95 Å. One H lies 0.83 Å outwards from a site of S, with 1 N at 1.02 Å. One H lies 1.32 Å inwards and 0.29 Å sideways from a site of S, with 3 Zr at 2.06, 2.08 and 2.10 Å. One H lies 1.07 Å beyond the sheet's outer plane of atoms, leaning from its nearest atom, with 1 N at 1.02 Å. Of the host's atoms, these have drawn together: Zr–Zr from 3.68 to 3.31 Å."}, {"method": "r²SCAN+rVV10, roughly, in the small cell", "above_the_lowest_eV": 0.48, "net_spin_μB": 0, "structure": "One N lies 0.43 Å outwards and 0.55 Å sideways from a site of S, with 3 H at 1.02 Å and 1 Zr at 2.52 Å. From it, that site's other neighbours are 2 Zr at 3.49 and 3.53 Å. One H lies 1.10 Å outwards and 1.16 Å sideways from a site of S, with 1 N at 1.02 Å. One H lies 0.48 Å outwards and 0.49 Å sideways from a site of S, with 1 N at 1.02 Å. One H lies 0.82 Å outwards and 1.14 Å sideways from a site of S, with 1 N at 1.02 Å."}, {"method": "r²SCAN+rVV10, roughly, in the small cell", "above_the_lowest_eV": 0.48, "net_spin_μB": 0, "structure": "One N lies 0.46 Å outwards and 0.61 Å sideways from a site of S, with 3 H at 1.02 Å and 1 Zr at 2.50 Å. From it, that site's other neighbours are 2 Zr at 3.54 and 3.60 Å. One H lies 0.57 Å outwards and 0.52 Å sideways from a site of S, with 1 N at 1.02 Å. One H lies 0.72 Å outwards and 1.11 Å sideways from a site of S, with 1 N at 1.02 Å. One H lies 1.19 Å outwards and 1.24 Å sideways from a site of S, with 1 N at 1.02 Å."}, {"method": "r²SCAN+rVV10, roughly, in the small cell", "above_the_lowest_eV": 0.5, "net_spin_μB": 0, "structure": "One N lies 0.59 Å outwards and 0.72 Å sideways from a site of S, with 3 H at 1.02 Å and 1 Zr at 2.44 Å. From it, that site's other neighbours are 2 Zr at 3.74 Å. One H lies 1.35 Å outwards and 1.37 Å sideways from a site of S, with 1 N at 1.02 Å. One H lies 0.73 Å outwards and 0.80 Å sideways from a site of S, with 1 N at 1.02 Å. One H lies 0.74 Å outwards and 0.87 Å sideways from a site of S, with 1 N at 1.02 Å."}], "the_same_neutral_atoms_as_another_defect": {"lower_by_eV": {"HSE06": 0.58, "r²SCAN+rVV10": 0.65}, "method": "HSE06", "net_spin_μB": 0, "structure": "One N lies 0.60 Å inwards from a site of S, with 1 H at 1.02 Å and 3 Zr at 2.20 Å. One H lies 2.64 Å beyond the sheet's outer plane of atoms, leaning from its nearest atom, with 1 H at 0.75 Å. One H lies 0.42 Å outwards from a site of S, with 1 N at 1.02 Å. One H lies 2.76 Å beyond the sheet's outer plane of atoms, in line with a site of S along the normal, with 1 H at 0.75 Å. No covalent bond's length joins the H₂ to the sheet."}, "run_times": ["r²SCAN+rVV10 single point in our DFT code (36 atoms): 11 s on 4 vCPUs (AMD EPYC).", "r²SCAN+rVV10 rough relaxations of the search, up to eight in turn, in our DFT code, 14 runs (39 atoms): 125 to 945 s each on 4 vCPUs (AMD EPYC 9755).", "relaxations with a learned potential, and not DFT (39 atoms): 4 s on one shared H100.", "r²SCAN+rVV10 single point in our DFT code, 5 runs (108 to 111 atoms): 44 to 195 s each on 16 vCPUs (AMD EPYC, AMD EPYC 9755).", "r²SCAN+rVV10 relaxation in our DFT code, 11 runs (111 atoms): 178 to 1,415 s each on 16 vCPUs (AMD EPYC 9755).", "HSE06 single point in our DFT code (108 atoms): 15 s on one H200.", "HSE06 relaxation in our DFT code, 7 runs (111 atoms): 20 to 67 s each on one H100.", "r²SCAN+rVV10 search for a lower electronic state in our DFT code, 5 runs (111 atoms): 433 to 566 s each on 16 vCPUs (AMD EPYC 9755).", "HSE06 search for a lower electronic state in our DFT code, 4 runs (111 atoms): 44 to 60 s each on one H100.", "screened hybrid single point in our DFT code (108 atoms): 37 s on one H200.", "screened hybrid single point with a search for a lower electronic state in our DFT code, 3 runs (111 atoms): 56 to 151 s each on one H100.", "rev-vdW-DF2 single point in our DFT code (108 atoms): 35 s on 16 vCPUs (AMD EPYC).", "rev-vdW-DF2 relaxation with a search for a lower electronic state in our DFT code, 3 runs (111 atoms): 325 to 585 s each on 16 vCPUs (AMD EPYC 9755).", "r²SCAN+rVV10 spin–orbit single point in our DFT code (108 atoms): 15 s on one H200.", "r²SCAN+rVV10 spin–orbit single point with a search for a lower electronic state in our DFT code, 3 runs (111 atoms): 21 to 37 s each on one H100."]}